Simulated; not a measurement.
{"formula": "CuAgGa2", "space_group": "R3m", "property": "plasma frequency and Fermi velocity", "method": {"name": "r²SCAN", "program": "The DFT code and BoltzTraP2 26.3.1", "known_error": "In our tests on 28 metals, its plasma frequencies missed the measured ones by 13% in the median and were mostly too high, most of all in the magnets Fe and FeSn, at 1.7 and 2.6 times the measured."}, "notes": ["BoltzTraP2 interpolated the bands from 910 irreducible k-points. The sums over the Fermi surface are at 300 K, without spin–orbit coupling. The plasma frequency is Drude's, unscreened. All electrons are taken to have one mean free path λ, which isn't calculated. Correlations that make electrons heavier are left out."], "values": {"plasma_frequency_eV": 8.33, "rms_fermi_velocity_1e5_m_per_s": 11.4, "resistivity_times_mean_free_path_1e-16_ohm_m2": 8.5, "lowest_plasma_frequency_eV": 7.73, "highest_plasma_frequency_eV": 8.62, "resistivity_times_mean_free_path_along_best_axis_1e-16_ohm_m2": 7.82, "resistivity_times_mean_free_path_along_worst_axis_1e-16_ohm_m2": 10.3}, "structure": {"cell": {"a": 2.898, "c": 25.354}, "sites": [["Cu", "3a", 0, 0, 0], ["Ag", "3a", 0, 0, 0.1653], ["Ga", "3a", 0, 0, 0.4097], ["Ga", "3a", 0, 0, 0.5891]], "relaxed_in": "r²SCAN", "starting_structure": "a calculated one from the Alexandria database"}, "ground_state": {"method": "r²SCAN", "program": "dft", "energy_above_hull_meV_per_atom": 111, "magnetic_order": "none"}, "notes_on_the_results": {"notes": ["The plasma frequency is 8.62 eV in the ab plane and 7.73 along c, with a root mean square of 8.33. On their own k-mesh, these sums have 0.31 states per eV and atom at the Fermi level.", "The resistivity times λ is 7.82 × 10⁻¹⁶ Ω m² in the ab plane and 10.3 along c, with a harmonic mean of 8.50."]}, "run_times": {"this_property": ["r²SCAN single point with band energies, 4 runs (4 atoms, 784 k-points): from 12 s (bands at 130 k-points) to 26 s (bands at 338 k-points) on 4 vCPUs (AMD EPYC), summing to 77 s.", "r²SCAN single point with band energies (4 atoms, 784 k-points, bands at 910 k-points): 9 s on 16 vCPUs (AMD EPYC).", "BoltzTraP2, band interpolation and Boltzmann transport, 3 runs (4 atoms, 4 bands): from 8 s (338 irreducible k-points) to 11 s (910 irreducible k-points) on 4 vCPUs (Intel Xeon), summing to 28 s.", "Together these used 9.4 vCPU-minutes."]}}